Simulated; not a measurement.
{"formula": "MnPd2Zn", "space_group": "Pmmm", "property": "electric field gradients and quadrupole couplings", "method": {"name": "r²SCAN", "program": "our DFT code", "known_error": "In our tests on 74 crystals, none a known magnet or with a U, 83 quadrupole couplings lay typically 10% from the measured ones, but small ones can be far off, and in four salts with nearly degenerate d orbitals Fe's Mössbauer splittings were mostly 1.6 to 3 times too large."}, "notes": ["The gradients are for atoms at rest. Vzz is the tensor's principal value of largest size. A coupling is the size of eQVzz/h, for the isotope's tabulated quadrupole moment Q (Stone, IAEA, INDC(NDS)-0833, 2021).", "The gradient at Pd is what is left of large parts that cancel. In our repeats of gradients over 0.3 × 10²¹ V/m² that passed our other checks, our DFT code's and VASP's sizes differed by over a quarter at 3 of 36 sites of Pd and 12 of 55 of Pt.", "The gradients are those of the magnetic state, whose order, uneven filling of the orbitals or slight distortion can give a site a gradient or an asymmetry that the structure's symmetry forbids. Where it makes a site's atoms differ, the largest is given. An NQR line leaves out the hyperfine field of that order, which would split it.", "The remaining notes are on the crystal's structure and ground state.", "r²SCAN can give a metal moments that are too large, or that the real one lacks, and can choose the wrong order."], "caution": "Some of these results are doubtful; see the notes after them.", "structure": {"cell": {"a": 2.873, "b": 3.472, "c": 5.756}, "sites": [["Mn", "1a", 0, 0, 0], ["Pd", "2t", 0.5, 0.5, 0.2534], ["Zn", "1c", 0, 0, 0.5]], "relaxed_in": "r²SCAN", "starting_structure": "a calculated one from the Alexandria database"}, "values": {"sites": {"Mn": {"Vzz_1e21_V_per_m2": -1.95, "asymmetry": 0.16, "Vzz_axis": "along b", "isotope": "55Mn", "quadrupole_coupling_size_MHz": 15.5, "highest_NQR_line_MHz": 4.63}, "Pd": {"Vzz_1e21_V_per_m2": 4.73, "asymmetry": 0.02, "isotope": "105Pd", "quadrupole_coupling_size_MHz": 75.5, "highest_NQR_line_MHz": 22.6}, "Zn": {"Vzz_1e21_V_per_m2": 1.67, "asymmetry": 0.47, "isotope": "67Zn", "quadrupole_coupling_size_MHz": 4.94, "highest_NQR_line_MHz": 1.42}}}, "ground_state": {"method": "r²SCAN", "program": "our DFT code", "energy_above_hull_meV_per_atom": 8, "magnetic_order": "antiferromagnetic"}, "notes_on_the_results": {"notes": ["By Löwdin's projections, Mn's d orbitals hold 5.45 electrons, and dxy + dx²−y² − (dxz + dyz)/2 − dz² is −0.02, with z along the axis of Vzz. These counts move charge from anions to cations, so they compare only between sites with like neighbours, and to about 0.03 electron. A positive imbalance makes Vzz more positive, but uneven p orbitals, which aren't counted, often outweigh it.", "At Pd and Zn, a coarser mesh of k-points may change the gradient by up to a quarter, or by 0.04 × 10²¹ V/m² where it is small.", "The remaining notes are on the crystal's structure and ground state.", "The crystal's relaxation began in space group P4/mmm with 4 atoms in the primitive cell, and didn't keep that symmetry.", "Against the structure on which the magnetic orders were first compared, the lowest one's relaxation strains the crystal by up to 9.9%."]}, "run_times": {"this_property": ["Our DFT code, r²SCAN single point with electric field gradients, 2 runs (8 atoms, spin-polarised): 53 s (1,536 k-points) and 82 s (3,400 k-points) on 16 vCPUs (AMD EPYC).", "Our DFT code, r²SCAN single point (8 atoms, 1,792 k-points, spin-polarised): 64 s on 16 vCPUs (AMD EPYC).", "Together these used 53 vCPU-minutes."]}}